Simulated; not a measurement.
{"material": "monolayer phosphorene on Re(10-10)", "family": "contacts to monolayer semiconductors", "design": {"channel": "phosphorene", "contact": "Re", "face": "(10-10)"}, "system": "monolayer phosphorene on Re(10-10)", "channel": "phosphorene", "contact": "Re", "contact_structure": "hcp", "contact_face": "(10-10)", "method": "One unstrained sheet on a slab of the contact, relaxed in r²SCAN+rVV10 by our DFT code, with 0.1 eV of Gaussian smearing, from a structure that the learned potential PET-MAD had chosen and relaxed. The free sheet's HSE06 band edges, with spin–orbit shifts from r²SCAN in VASP, are placed by the electrostatic potential at the sheet's innermost atoms. The values are the cells' weighted mean.", "check_against_measurements": {"summary": "Against published spectra of 18 monolayers on clean conductors (such as those of Bruix et al.), hole barriers were 0.20 eV off (root mean square, and 0.64 at worst), and the change from one channel to another 0.13 eV off, while three monolayer transistors' electron barriers (Xing et al. and Liu et al.) were 0.16 to 0.63 eV under the calculated ones. The change from one contact to another is much less sure: in those spectra it was 0.23 eV off, no better than predicting no change (0.20), and in devices, mostly of thicker flakes that were calculated as one sheet, it was 0.34 eV off against 0.42, a gain that rests on one laboratory's series, with only 5 of 14 large calculated changes measured at half their size or more. One more measured contact gave no result, as its relaxation didn't settle. A later comparison, with one spectrum each of MoSSe, WSSe, PtTe₂, phosphorene, arsenene and PbI₂ (such as that of Sakano et al.), was worse: their hole barriers were 0.38 eV off (0.73 for phosphorene), and a change of channel 0.41 eV, against 0.73 for predicting none. Beyond those, only the dichalcogenides of Mo and W, PtSe₂, InSe and GaSe were compared. The other properties, the metallic compounds and most of the other contacts weren't.", "properties": {"electron barrier": {"bar": "missed, with an error of 0.23 eV in a change of contact in spectra, against 0.20 for predicting no change, though it met the bar in devices and, over all the spectra, for a change of channel", "least_change_taken_as_resolved": "0.45 eV"}, "hole barrier": {"bar": "missed, with an error of 0.23 eV in a change of contact in spectra, against 0.20 for predicting no change, though it met the bar in devices and, over all the spectra, for a change of channel", "least_change_taken_as_resolved": "0.45 eV"}}, "failed": {"a barrier's change between two contacts, against spectra": "an error in a change of 0.23 eV, against a bar of 0.40 and 0.20 for predicting no change, though it beat that against devices"}}, "limits": "This is an ideal, clean and static contact to an undoped sheet, unlike a metal that is evaporated straight onto one. The free sheet's edges are moved rigidly, which leaves out the contact's screening of the gap and the mixing of their states. Barriers read from transistors can be far lower. Only pure Fe, Co and Ni have spin, and no charge density wave is looked for. The sheet can shift one thin slab's work function by up to about 0.3 eV.", "caution": "Some of these results are doubtful; see the notes after them.", "definitions": "The electron barrier is the sheet's conduction edge less the Fermi level, and the hole barrier the Fermi level less its valence edge. The spacing is between the two facing planes of atoms. The work of separation parts the two without letting either relax.", "free_sheet": {"structure": "black phosphorus", "lattice_A": [3.287, 4.587], "ionisation_energy_eV": 5.432, "electron_affinity_eV": 3.915}, "values": {"electron_barrier_eV": 0.7, "hole_barrier_eV": 0.817, "work_function_of_slab_underside_eV": 4.833, "vacuum_level_change_on_adding_sheet_eV": -0.059, "rigid_work_of_separation_J_per_m2": 3.973, "spacing_between_outer_planes_A": 1.634}, "cells": [{"contact_thickness": "8 planes", "contact_strains": [0.0301, -0.0046], "area_A2": 75.37, "weight": 0.5, "values": {"electron_barrier_eV": 0.705, "hole_barrier_eV": 0.812, "work_function_of_slab_underside_eV": 4.851, "vacuum_level_change_on_adding_sheet_eV": -0.078, "rigid_work_of_separation_J_per_m2": 4.016, "spacing_between_outer_planes_A": 1.633}, "largest_force_eV_per_A": 0.033, "structure_from_learned_potential": {"cell_A": [[0.0, 4.587, 0.0], [-16.433, 0.0, 0.0], [0.0, 0.0, 25.64]], "symbols": ["P", "P", "P", "P", "P", "P", "P", "P", "P", "P", "P", "P", "P", "P", "P", "P", "P", "P", "P", "P", "Re", "Re", "Re", "Re", "Re", "Re", "Re", "Re", "Re", "Re", "Re", "Re", "Re", "Re", "Re", "Re", "Re", "Re", "Re", "Re", "Re", "Re", "Re", "Re", "Re", "Re", "Re", "Re", "Re", "Re", "Re", "Re", "Re", "Re", "Re", "Re", "Re", "Re", "Re", "Re", "Re", "Re", "Re", "Re", "Re", "Re", "Re", "Re"], "positions_A": [[-13.693, 3.705, 18.626], [-12.074, 5.172, 18.529], [-12.093, 5.897, 16.3], [-13.697, 7.482, 16.417], [-10.366, 3.818, 18.575], [-8.8, 5.342, 18.572], [-8.703, 6.184, 16.409], [-10.464, 7.564, 16.406], [-7.096, 3.982, 18.532], [-5.477, 5.451, 18.64], [-5.482, 6.252, 16.45], [-7.076, 7.854, 16.294], [-3.855, 3.986, 18.53], [-2.152, 5.345, 18.568], [-2.262, 6.195, 16.403], [-3.896, 7.864, 16.291], [-0.587, 3.82, 18.573], [1.124, 5.172, 18.53], [1.122, 5.908, 16.303], [-0.498, 7.569, 16.402], [-0.004, -0.041, 14.709], [-2.73, 0.046, 14.707], [-5.476, 0.042, 14.798], [-8.224, 0.043, 14.709], [-10.948, -0.042, 14.71], [-13.692, -0.047, 14.78], [-15.064, 2.303, 13.911], [-1.366, 2.296, 13.915], [-4.106, 2.286, 13.91], [-6.85, 2.286, 13.912], [-9.588, 2.296, 13.916], [-12.325, 2.304, 13.91], [-15.064, 0.0, 12.394], [-1.369, 0.0, 12.394], [-4.108, 0.0, 12.394], [-6.847, 0.0, 12.394], [-9.586, 0.0, 12.394], [-12.325, 0.0, 12.394], [-13.694, 2.293, 11.628], [0.0, 2.293, 11.628], [-2.739, 2.293, 11.628], [-5.478, 2.293, 11.628], [-8.217, 2.293, 11.628], [-10.956, 2.293, 11.628], [-13.694, 0.0, 9.99], [0.0, 0.0, 9.99], [-2.739, 0.0, 9.99], [-5.478, 0.0, 9.99], [-8.217, 0.0, 9.99], [-10.956, 0.0, 9.99], [-12.325, 2.293, 9.2], [-15.064, 2.293, 9.2], [-1.369, 2.293, 9.2], [-4.108, 2.293, 9.2], [-6.847, 2.293, 9.2], [-9.586, 2.293, 9.2], [-12.325, 0.0, 7.621], [-15.064, 0.0, 7.621], [-1.369, 0.0, 7.621], [-4.108, 0.0, 7.621], [-6.847, 0.0, 7.621], [-9.586, 0.0, 7.621], [-10.956, 2.293, 7.0], [-13.694, 2.293, 7.0], [0.0, 2.293, 7.0], [-2.739, 2.293, 7.0], [-5.478, 2.293, 7.0], [-8.217, 2.293, 7.0]]}, "structure_after_dft": {"cell_A": [[0.0, 4.587, 0.0], [-16.433, 0.0, 0.0], [0.0, 0.0, 25.64]], "symbols": ["P", "P", "P", "P", "P", "P", "P", "P", "P", "P", "P", "P", "P", "P", "P", "P", "P", "P", "P", "P", "Re", "Re", "Re", "Re", "Re", "Re", "Re", "Re", "Re", "Re", "Re", "Re", "Re", "Re", "Re", "Re", "Re", "Re", "Re", "Re", "Re", "Re", "Re", "Re", "Re", "Re", "Re", "Re", "Re", "Re", "Re", "Re", "Re", "Re", "Re", "Re", "Re", "Re", "Re", "Re", "Re", "Re", "Re", "Re", "Re", "Re", "Re", "Re"], "positions_A": [[-13.697, 3.666, 18.607], [-12.087, 5.151, 18.535], [-12.119, 5.81, 16.306], [-13.697, 7.466, 16.343], [-10.363, 3.799, 18.574], [-8.814, 5.372, 18.575], [-8.699, 6.189, 16.418], [-10.477, 7.569, 16.418], [-7.089, 4.021, 18.535], [-5.48, 5.507, 18.606], [-5.479, 6.293, 16.343], [-7.058, 7.947, 16.307], [-3.87, 4.021, 18.535], [-2.146, 5.373, 18.575], [-2.261, 6.19, 16.418], [-3.901, 7.948, 16.306], [-0.597, 3.8, 18.575], [1.127, 5.152, 18.537], [1.156, 5.814, 16.308], [-0.483, 7.571, 16.418], [-0.013, -0.051, 14.706], [-2.724, 0.052, 14.706], [-5.478, 0.017, 14.766], [-8.231, 0.052, 14.706], [-10.941, -0.053, 14.706], [-13.694, -0.019, 14.766], [-15.058, 2.303, 13.912], [-1.369, 2.294, 13.92], [-4.114, 2.284, 13.911], [-6.841, 2.283, 13.912], [-9.586, 2.293, 13.92], [-12.33, 2.303, 13.912], [-15.064, 0.0, 12.377], [-1.369, 0.0, 12.377], [-4.108, 0.0, 12.377], [-6.847, 0.0, 12.377], [-9.586, 0.0, 12.377], [-12.325, 0.0, 12.377], [-13.694, 2.293, 11.618], [0.0, 2.293, 11.618], [-2.739, 2.293, 11.618], [-5.478, 2.293, 11.618], [-8.217, 2.293, 11.618], [-10.956, 2.293, 11.618], [-13.694, 0.0, 9.995], [0.0, 0.0, 9.995], [-2.739, 0.0, 9.995], [-5.478, 0.0, 9.995], [-8.217, 0.0, 9.995], [-10.956, 0.0, 9.995], [-12.325, 2.293, 9.23], [-15.064, 2.293, 9.23], [-1.369, 2.293, 9.23], [-4.108, 2.293, 9.23], [-6.847, 2.293, 9.23], [-9.586, 2.293, 9.23], [-12.325, 0.0, 7.641], [-15.064, 0.0, 7.641], [-1.369, 0.0, 7.641], [-4.108, 0.0, 7.641], [-6.847, 0.0, 7.641], [-9.586, 0.0, 7.641], [-10.956, 2.293, 7.002], [-13.694, 2.293, 7.002], [0.0, 2.293, 7.002], [-2.739, 2.293, 7.002], [-5.478, 2.293, 7.002], [-8.217, 2.293, 7.002]]}}, {"contact_thickness": "10 planes", "contact_strains": [0.0301, -0.0046], "area_A2": 75.37, "weight": 0.5, "values": {"electron_barrier_eV": 0.696, "hole_barrier_eV": 0.822, "work_function_of_slab_underside_eV": 4.815, "vacuum_level_change_on_adding_sheet_eV": -0.04, "rigid_work_of_separation_J_per_m2": 3.931, "spacing_between_outer_planes_A": 1.636}, "largest_force_eV_per_A": 0.015, "structure_from_learned_potential": {"cell_A": [[0.0, 4.587, 0.0], [-16.433, 0.0, 0.0], [0.0, 0.0, 28.023]], "symbols": ["P", "P", "P", "P", "P", "P", "P", "P", "P", "P", "P", "P", "P", "P", "P", "P", "P", "P", "P", "P", "Re", "Re", "Re", "Re", "Re", "Re", "Re", "Re", "Re", "Re", "Re", "Re", "Re", "Re", "Re", "Re", "Re", "Re", "Re", "Re", "Re", "Re", "Re", "Re", "Re", "Re", "Re", "Re", "Re", "Re", "Re", "Re", "Re", "Re", "Re", "Re", "Re", "Re", "Re", "Re", "Re", "Re", "Re", "Re", "Re", "Re", "Re", "Re", "Re", "Re", "Re", "Re", "Re", "Re", "Re", "Re", "Re", "Re", "Re", "Re"], "positions_A": [[-13.693, 3.714, 21.015], [-12.07, 5.178, 20.908], [-12.099, 5.899, 18.677], [-13.697, 7.491, 18.815], [-10.367, 3.82, 20.953], [-8.8, 5.342, 20.95], [-8.703, 6.185, 18.788], [-10.465, 7.563, 18.784], [-7.097, 3.982, 20.911], [-5.478, 5.448, 21.023], [-5.482, 6.248, 18.838], [-7.075, 7.852, 18.672], [-3.854, 3.985, 20.91], [-2.152, 5.345, 20.946], [-2.262, 6.195, 18.781], [-3.899, 7.863, 18.669], [-0.586, 3.823, 20.951], [1.12, 5.178, 20.908], [1.128, 5.908, 18.679], [-0.496, 7.567, 18.78], [-0.005, -0.042, 17.088], [-2.73, 0.048, 17.086], [-5.476, 0.042, 17.18], [-8.225, 0.044, 17.089], [-10.947, -0.043, 17.089], [-13.692, -0.048, 17.166], [-15.065, 2.301, 16.289], [-1.367, 2.297, 16.291], [-4.106, 2.289, 16.289], [-6.85, 2.289, 16.291], [-9.589, 2.296, 16.292], [-12.326, 2.302, 16.288], [-15.064, 0.0, 14.773], [-1.369, 0.0, 14.773], [-4.108, 0.0, 14.773], [-6.847, 0.0, 14.773], [-9.586, 0.0, 14.773], [-12.325, 0.0, 14.773], [-13.694, 2.293, 13.99], [0.0, 2.293, 13.99], [-2.739, 2.293, 13.99], [-5.478, 2.293, 13.99], [-8.217, 2.293, 13.99], [-10.956, 2.293, 13.99], [-13.694, 0.0, 12.38], [0.0, 0.0, 12.38], [-2.739, 0.0, 12.38], [-5.478, 0.0, 12.38], [-8.217, 0.0, 12.38], [-10.956, 0.0, 12.38], [-12.325, 2.293, 11.611], [-15.064, 2.293, 11.611], [-1.369, 2.293, 11.611], [-4.108, 2.293, 11.611], [-6.847, 2.293, 11.611], [-9.586, 2.293, 11.611], [-12.325, 0.0, 9.996], [-15.064, 0.0, 9.996], [-1.369, 0.0, 9.996], [-4.108, 0.0, 9.996], [-6.847, 0.0, 9.996], [-9.586, 0.0, 9.996], [-10.956, 2.293, 9.204], [-13.694, 2.293, 9.204], [0.0, 2.293, 9.204], [-2.739, 2.293, 9.204], [-5.478, 2.293, 9.204], [-8.217, 2.293, 9.204], [-10.956, 0.0, 7.62], [-13.694, 0.0, 7.62], [0.0, 0.0, 7.62], [-2.739, 0.0, 7.62], [-5.478, 0.0, 7.62], [-8.217, 0.0, 7.62], [-9.586, 2.293, 7.0], [-12.325, 2.293, 7.0], [-15.064, 2.293, 7.0], [-1.369, 2.293, 7.0], [-4.108, 2.293, 7.0], [-6.847, 2.293, 7.0]]}, "structure_after_dft": {"cell_A": [[0.0, 4.587, 0.0], [-16.433, 0.0, 0.0], [0.0, 0.0, 28.023]], "symbols": ["P", "P", "P", "P", "P", "P", "P", "P", "P", "P", "P", "P", "P", "P", "P", "P", "P", "P", "P", "P", "Re", "Re", "Re", "Re", "Re", "Re", "Re", "Re", "Re", "Re", "Re", "Re", "Re", "Re", "Re", "Re", "Re", "Re", "Re", "Re", "Re", "Re", "Re", "Re", "Re", "Re", "Re", "Re", "Re", "Re", "Re", "Re", "Re", "Re", "Re", "Re", "Re", "Re", "Re", "Re", "Re", "Re", "Re", "Re", "Re", "Re", "Re", "Re", "Re", "Re", "Re", "Re", "Re", "Re", "Re", "Re", "Re", "Re", "Re", "Re"], "positions_A": [[-13.695, 3.668, 20.975], [-12.084, 5.154, 20.909], [-12.111, 5.827, 18.682], [-13.695, 7.467, 18.716], [-10.363, 3.799, 20.946], [-8.81, 5.373, 20.946], [-8.701, 6.183, 18.788], [-10.472, 7.575, 18.788], [-7.089, 4.019, 20.91], [-5.478, 5.505, 20.975], [-5.478, 6.292, 18.716], [-7.063, 7.932, 18.683], [-3.868, 4.019, 20.909], [-2.146, 5.373, 20.946], [-2.255, 6.184, 18.788], [-3.894, 7.932, 18.682], [-0.594, 3.8, 20.947], [1.128, 5.154, 20.91], [1.153, 5.828, 18.683], [-0.484, 7.576, 18.788], [-0.008, -0.045, 17.076], [-2.73, 0.046, 17.076], [-5.478, 0.015, 17.135], [-8.225, 0.045, 17.076], [-10.946, -0.046, 17.076], [-13.694, -0.016, 17.135], [-15.058, 2.301, 16.283], [-1.369, 2.294, 16.293], [-4.114, 2.285, 16.283], [-6.842, 2.285, 16.283], [-9.586, 2.293, 16.293], [-12.33, 2.301, 16.283], [-15.064, 0.0, 14.757], [-1.369, 0.0, 14.757], [-4.108, 0.0, 14.757], [-6.847, 0.0, 14.757], [-9.586, 0.0, 14.757], [-12.325, 0.0, 14.757], [-13.694, 2.293, 13.98], [0.0, 2.293, 13.98], [-2.739, 2.293, 13.98], [-5.478, 2.293, 13.98], [-8.217, 2.293, 13.98], [-10.956, 2.293, 13.98], [-13.694, 0.0, 12.39], [0.0, 0.0, 12.39], [-2.739, 0.0, 12.39], [-5.478, 0.0, 12.39], [-8.217, 0.0, 12.39], [-10.956, 0.0, 12.39], [-12.325, 2.293, 11.611], [-15.064, 2.293, 11.611], [-1.369, 2.293, 11.611], [-4.108, 2.293, 11.611], [-6.847, 2.293, 11.611], [-9.586, 2.293, 11.611], [-12.325, 0.0, 10.0], [-15.064, 0.0, 10.0], [-1.369, 0.0, 10.0], [-4.108, 0.0, 10.0], [-6.847, 0.0, 10.0], [-9.586, 0.0, 10.0], [-10.956, 2.293, 9.232], [-13.694, 2.293, 9.232], [0.0, 2.293, 9.232], [-2.739, 2.293, 9.232], [-5.478, 2.293, 9.232], [-8.217, 2.293, 9.232], [-10.956, 0.0, 7.66], [-13.694, 0.0, 7.66], [0.0, 0.0, 7.66], [-2.739, 0.0, 7.66], [-5.478, 0.0, 7.66], [-8.217, 0.0, 7.66], [-9.586, 2.293, 7.004], [-12.325, 2.293, 7.004], [-15.064, 2.293, 7.004], [-1.369, 2.293, 7.004], [-4.108, 2.293, 7.004], [-6.847, 2.293, 7.004]]}}], "notes_on_the_results": {"notes": ["the sheet is bound by over 2 J/m², so mixed states probably fill its gap, and the barriers only say where the free sheet's edges would lie"]}, "run_times": ["starting structure from the learned potential PET-MAD, 2 runs (68 to 80 atoms): 89 to 105 s each on 16 vCPUs (AMD EPYC).", "r²SCAN+rVV10 relaxation in our DFT code, 2 runs (68 to 80 atoms): 855 to 1,191 s each on 16 vCPUs (Intel Xeon).", "r²SCAN+rVV10 single point in our DFT code, 2 runs (68 to 80 atoms): 84 to 90 s each on 60 vCPUs (AMD EPYC).", "r²SCAN+rVV10 single points on the whole and its two parts in our DFT code, 2 runs (68 to 80 atoms): 183 to 280 s each on 16 vCPUs (AMD EPYC)."]}